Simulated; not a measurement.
{"property": "formation energy and charge levels of a defect in a 2D semiconductor or insulator", "host": "monolayer PdSe₂ (pentagonal)", "formula": "PdSe2", "defect": "I on a site of Se", "symbol": "I_Se", "series": ["Atoms on a site of Se, in monolayer PdSe₂, with what is put in changing", "Monolayers with I on the site of an anion, with the host changing"], "method": "Plane-wave PAW DFT in our DFT code, on a free-standing monolayer that repeats only in its plane, with no symmetry and no vibrations. r²SCAN+rVV10 made 75 rough relaxations in a cell of 48 sites at one k-point, from different sites, remade bonds, random moves and net spins, and from the lowest neutral shapes among 120 relaxations in a learned potential. The search had no starts from the learned potential PET-MAD. In 3,051 other cases its starts gave a neutral form over 0.1 eV (4% of a typical gap) below the other first starts' in 1.0%, and such a form of another defect in 2.4%. That test covered only neutral states. r²SCAN+rVV10 relaxed the lowest few at each charge in the main cell of 72 sites at Γ, and HSE06, which has no dispersion here, relaxed the lowest few of those, and each charge's shape at the next. r²SCAN+rVV10 also tried HSE06's lowest. rev-vdW-DF2 relaxed only r²SCAN+rVV10's lowest, or failing that HSE06's. Each of these three functionals has its own lattice, which is held. Forces were brought under 0.025 eV/Å. The charges from −2 to +2 were tried. The screened hybrid is a single point on HSE06's structure. It is r²SCAN with a share of exact exchange that follows the sheet's calculated screening, from 7% at short range to 100% at long range. Spin–orbit coupling is only in the values that name it, which are single points with any moment along the normal. Each listed charge's lowest state in the main cell was tested by our DFT code's search for lower electronic states. A charged cell is corrected to a lone defect by our own form of the dielectric-slab correction (after Komsa and others, Phys. Rev. X 4, 031044), with r²SCAN+rVV10's static polarisabilities and the far atoms' potentials.", "lab_check_and_known_error": "This kind missed its lab check for levels, sites and ionisation energies, and passed it for the type of doping. The levels were measured by tunnelling in Mo and W dichalcogenides on substrates, while these sheets are free, and are themselves uncertain by 0.1 to 0.35 eV. With spin–orbit shifts added, HSE06's one-electron levels missed 21 measured depths by 0.30 eV on average (14% of the gap, against a mark of 10%), mostly by being shallower, and ordered 87% of clearly different pairs rightly. Its charge transition levels missed 12 by 0.29 eV (15%), the screened hybrid's by 0.27 (14%), and both ordered only 55% rightly. HSE06 had the measured type of doping in 24 of 26 cases, and the site, shape or spin in 10 of 14, some of them measured on thicker crystals, and two hosts' ionisation energies missed by 3% on average. Before doubtful measurements were set aside those were 25 of 29, 10 of 15 and, for three hosts, 6%. No formation energy was checked against a measurement. In r²SCAN+rVV10, and mostly in Mo and W dichalcogenides, a cell about twice as large moved formation energies and levels by 0.02 eV on average (under 1% of the mean energy or gap), though a shallow carrier's can move by 0.2. In that functional VASP repeated 49 formation energies to 0.02 eV on average (0.7% of their mean size), and 99 levels to under 0.01 eV (0.3% of the gap). In 59 cases from across this kind, a search with three times the starts found an HSE06 state that was over 0.1 eV lower (4% of a typical gap) at 10 of 195 charges, by up to 0.85 eV, though at none in a Mo or W dichalcogenide.", "definitions": "A defect counts as named while its guests stay near their sites and no other atom leaves its own by most of a bond. Other defects of the same atoms, such as swaps, weren't searched in full. Charge transition levels are thermodynamic, between the lowest shapes and spins found at each charge, and include the weakly screened energy of charging a sheet in vacuum. Of the band gaps, only the screened hybrid's and G₀W₀'s have that energy too, so a level just beyond another method's edge (a negative depth) can be inside a free sheet's gap. The screened hybrid's depths can be a few tenths of an eV too large, as its gap is mostly wider than G₀W₀'s and lacks spin–orbit coupling. A substrate or a dielectric would narrow the gap, and make donors and acceptors shallower. A carrier spreads over the cell if its mean weight on the outer half of the atoms is over 60% of that on all. A charge that is only such a carrier isn't counted, and a method that doesn't hold a charge has no value for its levels. A defect that is positive at mid-gap acts as a donor, and one that is negative as an acceptor, while a neutral one may still be a deep trap. There two charges are given where a level lies within 0.1 eV, and a neutral defect's spread carrier counts as given up. The screening length is 2π times the in-plane polarisability. One-electron levels are Kohn–Sham eigenvalues above that method's valence band, aligned by the far atoms with no charge correction. They're among the ten bands on either side of the last filled one, less those that spread over the cell. Without spin or spin–orbit coupling each holds two electrons. HSE06's solid reservoirs have r²SCAN+rVV10's cells, which are scaled to its own minimum unless they hold layers, chains or molecules. In a limit that is rich in one of the host's elements, the monolayer sets the other's, and no further compound is considered. A method in which the monolayer is unstable against its elements has no such limits. Heights count from the bent sheet, and nearest atoms are in Å from the defect's middle, with z along the normal. Moments are Hirshfeld's. A small v is a vacancy.", "notes": ["HSE06 suits metals poorly, so its formation energies that rest on metallic Pd are less sure, though the levels don't rest on that. In HSE06, r²SCAN+rVV10 and rev-vdW-DF2 that metal has a cohesion of about 3.0, 4.4 and 4.0 eV an atom.", "At the charge +2, r²SCAN+rVV10 didn't hold a further hole at the defect.", "In r²SCAN+rVV10 the level to the charge -2 lies well inside the conduction band, and isn't listed."], "host_values": {"lattice_constants_Å": {"HSE06": [5.681, 5.846], "r²SCAN+rVV10": [5.642, 5.846], "rev-vdW-DF2": [5.678, 5.882]}, "bonds_in_HSE06_Å": {"Se–Se": [2.37], "Pd–Se": [2.43, 2.44]}, "band_gap_eV": {"HSE06": 2.21, "screened hybrid": 2.8, "r²SCAN+rVV10": 1.61, "rev-vdW-DF2": 1.39, "r²SCAN+rVV10 with spin–orbit coupling": 1.6, "G₀W₀ from r²SCAN, on HSE06's structure": 2.54}, "valence_band_from_the_vacuum_eV": {"HSE06": -5.97, "screened hybrid": -6.3, "r²SCAN+rVV10": -5.61, "rev-vdW-DF2": -5.6, "r²SCAN+rVV10 with spin–orbit coupling": -5.61}, "static_screening_length_in_r²SCAN+rVV10_Å": 28.5, "formation_energy_eV_per_formula_unit": {"HSE06": -1.3, "r²SCAN+rVV10": -0.51, "rev-vdW-DF2": -0.38}}, "formation_energy_when_neutral_eV": {"from solid I (Cmce) and solid Se (P3_121)": {"HSE06": 0.99, "r²SCAN+rVV10": 0.9, "rev-vdW-DF2": 0.87}, "on the two limits": "They are lower bounds, since a guest's own compounds with the host's elements may form first, which can raise them by several eV.", "Se-rich, with I from solid I (Cmce)": {"HSE06": 0.99, "r²SCAN+rVV10": 0.9, "rev-vdW-DF2": 0.87}, "Pd-rich, with I from solid I (Cmce)": {"HSE06": 0.34, "r²SCAN+rVV10": 0.64, "rev-vdW-DF2": 0.68}}, "charge_with_the_Fermi_level_at_mid_gap": {"HSE06": "0", "screened hybrid": "0", "r²SCAN+rVV10": "0", "rev-vdW-DF2": "0"}, "charges_stable_within_the_gap": {"HSE06": [1, 0, -1], "screened hybrid": [1, 0, -1]}, "charge_transition_levels": [{"transition": "(+1/0)", "from_the_vacuum_eV": {"HSE06": -5.7, "screened hybrid": -5.8, "r²SCAN+rVV10": -5.74, "rev-vdW-DF2": -5.71, "r²SCAN+rVV10 with spin–orbit coupling": -5.74}, "above_the_valence_band_eV": {"HSE06": 0.27, "screened hybrid": 0.5, "r²SCAN+rVV10": -0.13, "rev-vdW-DF2": -0.11, "r²SCAN+rVV10 with spin–orbit coupling": -0.13}, "below_the_conduction_band_eV": {"HSE06": 1.94, "screened hybrid": 2.3, "r²SCAN+rVV10": 1.74, "rev-vdW-DF2": 1.5, "r²SCAN+rVV10 with spin–orbit coupling": 1.74}}, {"transition": "(0/-1)", "from_the_vacuum_eV": {"HSE06": -4.22, "screened hybrid": -4.27, "r²SCAN+rVV10": -4.27, "rev-vdW-DF2": -4.42, "r²SCAN+rVV10 with spin–orbit coupling": -4.27}, "above_the_valence_band_eV": {"HSE06": 1.75, "screened hybrid": 2.03, "r²SCAN+rVV10": 1.35, "rev-vdW-DF2": 1.18, "r²SCAN+rVV10 with spin–orbit coupling": 1.34}, "below_the_conduction_band_eV": {"HSE06": 0.46, "screened hybrid": 0.77, "r²SCAN+rVV10": 0.26, "rev-vdW-DF2": 0.21, "r²SCAN+rVV10 with spin–orbit coupling": 0.27}}], "agreement_of_the_methods": "HSE06, r²SCAN+rVV10 and rev-vdW-DF2 agree on the sign of the formation energy from the elements, and span 0.12 eV, or 12% of the largest. HSE06, screened hybrid, r²SCAN+rVV10 and rev-vdW-DF2 agree on its charge at mid-gap. From the vacuum, the 4 functionals' (+1/0) levels span 0.10 eV, or 5% of HSE06's gap. From the vacuum, the 4 functionals' (0/-1) levels span 0.20 eV, or 9% of HSE06's gap.", "states": [{"charge": 1, "method": "HSE06", "net_spin_μB": 0, "structure": "One I lies 0.29 Å outwards and 0.08 Å sideways from a site of Se, with 1 Se at 2.56 Å and 2 Pd at 2.59 and 2.61 Å. The sheet bends by 0.2 Å across the cell.", "Bader_charges_e": ["I +0.20"], "one_electron_levels_in_the_gap_eV": {"HSE06": ["1.44: empty, 52% on Se, 31% on I, 17% on Pd", "1.89: empty, 51% on Se, 41% on Pd, 8% on I", "1.94: empty, 51% on Se, 41% on Pd, 8% on I", "2.14: empty, 58% on Se, 42% on Pd"], "r²SCAN+rVV10 with spin–orbit coupling": ["0.70 (×2): empty", "1.29 (×2): empty", "1.35 (×2): empty", "1.53 (×2): empty"]}, "charge_correction_eV": 0.69, "nearest_atoms": ["I 0.00 0.00 1.19", "Se -1.20 1.42 -0.57", "Pd 2.34 0.71 0.30", "Pd -0.57 -2.33 0.21", "Se 1.69 -3.01 0.92", "Se 2.90 -1.54 -0.51", "Se 1.73 3.01 0.90", "Se -2.78 -1.60 -0.60", "Pd -3.41 0.67 0.09", "Pd -0.53 3.63 0.13"]}, {"charge": 0, "method": "HSE06", "net_spin_μB": 1, "structure": "One I lies 0.73 Å outwards and 0.07 Å sideways from a site of Se, with 2 Pd at 2.63 Å. From it, that site's other neighbours are 1 Se at 3.18 Å. The sheet bends by 0.3 Å across the cell.", "largest_moments_μB": ["Se 0.66", "I 0.19", "Pd 0.05"], "Bader_charges_e": ["I -0.10"], "one_electron_levels_in_the_gap_eV": {"HSE06": ["0.05: up, filled, 67% on Se, 25% on Pd, 8% on I", "2.12: up, empty, 50% on Se, 44% on Pd, 6% on I", "2.19: up, empty, 51% on Se, 43% on Pd, 6% on I", "1.67: down, empty, 67% on Se, 17% on Pd, 16% on I", "2.14: down, empty, 51% on Se, 43% on Pd, 6% on I"], "r²SCAN+rVV10 with spin–orbit coupling": ["0.07: filled", "1.00: empty", "1.50 (×2): empty", "1.57 (×2): empty"]}, "nearest_atoms": ["I 0.00 0.00 1.66", "Pd 2.18 0.76 0.39", "Pd -0.64 -2.25 0.47", "Se -1.34 1.49 -0.80", "Se -2.78 -1.50 -0.46", "Se 1.49 3.05 0.86", "Se 2.74 -1.50 -0.35", "Se 1.60 -2.99 1.12", "Pd -3.49 0.77 0.06"]}, {"charge": -1, "method": "HSE06", "net_spin_μB": 0, "structure": "One I lies 0.97 Å outwards and 0.19 Å sideways from a site of Se, with 2 Pd at 2.65 Å. From it, that site's other neighbours are 1 Se at 3.73 Å. The sheet bends by 0.4 Å across the cell.", "Bader_charges_e": ["I -0.17"], "one_electron_levels_in_the_gap_eV": {"HSE06": ["0.10: filled, 71% on Se, 29% on Pd", "0.14: filled, 65% on Se, 31% on Pd", "1.03: filled, 77% on Se, 17% on Pd, 6% on I"], "r²SCAN+rVV10 with spin–orbit coupling": ["0.08 (×2): filled", "0.12 (×2): filled", "0.91 (×2): filled"]}, "charge_correction_eV": 0.71, "nearest_atoms": ["I 0.00 0.00 1.92", "Pd 2.05 0.78 0.45", "Pd -0.71 -2.18 0.62", "Se -1.60 1.57 -1.05", "Se -2.79 -1.37 -0.38", "Se 1.29 3.05 0.82", "Se 2.62 -1.49 -0.25", "Se 1.52 -2.97 1.25", "Pd -3.62 0.85 0.08"]}], "lowest_neutral_shapes_of_the_search": [{"method": "r²SCAN+rVV10, roughly, in the small cell", "above_the_lowest_eV": 0.0, "net_spin_μB": 1, "structure": "One I lies 0.76 Å outwards and 0.07 Å sideways from a site of Se, with 2 Pd at 2.65 Å. From it, that site's other neighbours are 1 Se at 3.21 Å. The sheet bends by 0.3 Å across the cell."}, {"method": "r²SCAN+rVV10, roughly, in the small cell", "above_the_lowest_eV": 1.1, "net_spin_μB": 1, "structure": "One Pd lies 0.30 Å inwards and 0.96 Å sideways from a site of Se, with 3 Se at 2.43, 2.46 and 2.68 Å, 1 I at 2.64 Å and 2 Pd at 3.25 Å. One I lies 1.67 Å outwards and 0.81 Å sideways from a site of Se, with 2 Pd at 2.64 and 2.67 Å. A site of Pd is empty, and around it Se–Se is 3.25 and 3.48 Å, against 3.34 and 3.55 Å in the perfect sheet. Those two sites are 2.43 Å apart. The sheet bends by 0.3 Å across the cell."}], "run_times": ["r²SCAN+rVV10 single point in our DFT code (48 atoms): 26 s on 4 vCPUs (AMD EPYC).", "r²SCAN+rVV10 rough relaxations of the search, up to eight in turn, in our DFT code, 21 runs (48 atoms): 84 to 1,597 s each on 4 vCPUs (AMD EPYC, AMD EPYC 9755).", "relaxations with a learned potential, and not DFT (48 atoms): 7 s on one shared H100.", "r²SCAN+rVV10 single point in our DFT code, 5 runs (72 atoms): 30 to 152 s each on 16 vCPUs (AMD EPYC, AMD EPYC 9755).", "r²SCAN+rVV10 relaxation in our DFT code, 8 runs (72 atoms): 109 to 426 s each on 16 vCPUs (AMD EPYC 9755).", "HSE06 single point in our DFT code (72 atoms): 16 s on one H200.", "HSE06 relaxation in our DFT code, 7 runs (72 atoms): 12 to 20 s each on one H100.", "HSE06 search for a lower electronic state in our DFT code, 3 runs (72 atoms): 36 to 41 s each on one H100.", "r²SCAN+rVV10 search for a lower electronic state in our DFT code, 3 runs (72 atoms): 279 to 359 s each on 16 vCPUs (AMD EPYC 9755).", "screened hybrid single point in our DFT code (72 atoms): 26 s on one H200.", "screened hybrid single point with a search for a lower electronic state in our DFT code, 3 runs (72 atoms): 35 to 70 s each on one H100.", "rev-vdW-DF2 single point in our DFT code (72 atoms): 23 s on 16 vCPUs (AMD EPYC).", "rev-vdW-DF2 relaxation with a search for a lower electronic state in our DFT code, 3 runs (72 atoms): 86 to 265 s each on 16 vCPUs (AMD EPYC 9755).", "r²SCAN+rVV10 spin–orbit single point in our DFT code (72 atoms): 11 s on one H200.", "r²SCAN+rVV10 spin–orbit single point with a search for a lower electronic state in our DFT code, 3 runs (72 atoms): 17 to 30 s each on one H100."]}